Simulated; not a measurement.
{"formula": "InSn4S5", "space_group": "I4/m", "property": "electric field gradients and quadrupole couplings", "method": {"name": "r²SCAN", "program": "dft", "known_error": "In our tests on 74 crystals, 83 quadrupole couplings of various elements lay typically 10% from the measured ones, and within 25% four times in five, though small ones can be far off."}, "notes": ["The gradients are for atoms at rest. Vzz is the tensor's principal value of largest size. A coupling is the size of eQVzz/h, for the isotope's tabulated quadrupole moment Q (Stone, IAEA, INDC(NDS)-0833, 2021). A site's number counts its element's sites in the structure's order.", "Spin–orbit coupling is left out, which can move the gradients at and beside In and Sn. In our tests it moved some heavy elements' by next to nothing, and Bi's in Bi₂Se₃ by over half."], "caution": "Some of these results are doubtful; see the notes after them.", "values": {"sites": {"In": {"Vzz_1e21_V_per_m2": 1.96, "asymmetry": 0.0, "Vzz_axis": "along c (towards a neighbouring S)", "isotope": "115In", "quadrupole_coupling_size_MHz": 36.7, "highest_NQR_line_MHz": 6.11}, "Sn": {"Vzz_1e21_V_per_m2": -2.15, "asymmetry": 0.85}, "S1": {"Vzz_1e21_V_per_m2": 0.68, "asymmetry": 0.0, "isotope": "33S", "quadrupole_coupling_size_MHz": 1.14, "highest_NQR_line_MHz": 0.568}, "S2": {"Vzz_1e21_V_per_m2": 0.6, "asymmetry": 0.54, "isotope": "33S", "quadrupole_coupling_size_MHz": 1.01, "highest_NQR_line_MHz": 0.53}}}, "structure": {"cell": {"a": 9.155, "c": 5.769}, "sites": [["In", "2a", 0, 0, 0], ["Sn", "8h", 0.2014, 0.3969, 0], ["S", "2b", 0, 0, 0.5], ["S", "8h", 0.1041, 0.7087, 0]], "relaxed_in": "r²SCAN", "starting_structure": "a calculated one from the Alexandria database"}, "ground_state": {"method": "r²SCAN", "program": "dft", "energy_above_hull_meV_per_atom": 128, "magnetic_order": "none"}, "notes_on_the_results": {"notes": ["By Löwdin's projections, In's p orbital along the axis of Vzz holds 0.44 electrons, and the two across it 0.46 each on average. These counts move charge from anions to cations, so they compare only between sites with like neighbours, and to about 0.03 electron. In our tests an imbalance of under 0.2 electron followed the gradient poorly.", "At Sn, S1 and S2, a coarser mesh of k-points may change the gradient by up to a quarter, or by 0.04 × 10²¹ V/m² where it is small.", "Where the asymmetry is near 1, Vzz's sign and axis say little."]}, "run_times": {"this_property": ["r²SCAN single point with electric field gradients, 2 runs (10 atoms): 8 s (768 k-points) and 15 s (2,048 k-points) on 16 vCPUs (AMD EPYC).", "r²SCAN single point (10 atoms, 360 k-points): 17 s on 4 vCPUs (Intel Xeon).", "Together these used 7.3 vCPU-minutes."]}}